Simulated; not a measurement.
{"what": "Modifying a surface, as before an etch: H replaced by F, on Ge(110), with one H on each top Ge atom", "coverage": "9 exchanges in the cell, which is 6.6 per nm², or 3/2 for each (1×1) cell of the unreconstructed face", "series": "The coverage changes, through 1, 3, 6, 9 and 12 in the cell.", "method": "Plane-wave PAW DFT in our DFT code, with a smooth cutoff centred on 570 eV, a Γ-centred 3×3 mesh, a dipole correction, and Gaussian smearing of 0.02 eV, extrapolated to zero. Slabs and gases were relaxed in r²SCAN+rVV10. RPBE, rev-vdW-DF2 and HSE06 are single points on the r²SCAN+rVV10 structures and lattice, and of those only rev-vdW-DF2 has dispersion. The cell keeps the untreated lattice, so a modified layer can be strained. Energies have no zero-point, thermal or spin–orbit terms, and none is a barrier. Each slab's energy had a search for lower electronic states, spin-polarised ones included (a lighter one in HSE06). Each gas is the lowest of a few shapes, in each functional's own lowest spin, which needn't be the measured ground state.", "starting_surface": "Ge₆₀H₂₄, over 135.8 Å². The slab was cut from the bulk crystal, with 5 atomic layers and an H-capped back. The lowest layer and its H are held.", "search": "Basin hopping with short anneals, on the learned potentials PET-MAD-XS and PET-MAD-S (1.6), which have no spin, tried 12,340 structures, with the added atoms on the surface, in its bonds and beneath it. The lowest structures on like materials, at a lower coverage (repeated at other sites) and with other added elements were also tried here, first on a learned potential. The surface's own atoms could move, but none was added or lost beyond the exchange, which fixes only the net composition. A structure didn't count if a molecule had come off (but for a hydride that hydrogen bonds hold), if two like added atoms had bonded, if one lay among the held atoms, or if it stood over 6 Å above the starting top. DFT calculated 16 of them and relaxed 7, with PET-MAD-S choosing the optimiser's steps. The lowest in this cell needn't be the real surface's form, nor one that it can reach.", "known_errors": "This kind's check against measurements passed for structures, and missed for energies and levels. In r²SCAN+rVV10, 25 bond lengths of adatoms on metals, Si and Ge were off by a mean 1.3% (0.03 Å), and the commonest site was right in all 30 layers, though for I on Ni(100) the lowest structure was a rebuilt one, and not the measured overlayer. It overbound H, O, Cl and I on metals by a mean 12% of the bond to the free atom (0.41 eV in 14 cases, against a mark of 8%), and by 28% in the four with a halogen. On those 14, rev-vdW-DF2 erred by 12% and RPBE by 5%. They take the lowest calculated coverage, which can be below the measured one. In r²SCAN+rVV10, eight changes of a work function, ionisation energy or electron affinity were off by a mean 38% (0.51 eV, against a mark of 25%), and 11 of 12 measured signs were right. The largest error was 87% (2.6 eV), for O on diamond, where the search found a rebuilt layer that the real surface needn't have. No binding energy was checked on a semiconductor. Against nine measured enthalpies of reactions among main-group gases, the bare electronic energies were off by a mean 2% (0.16 eV) in r²SCAN+rVV10, 8% in RPBE, 5% in rev-vdW-DF2 and 2% in HSE06. Against four of tungsten's fluorides, which also lack spin–orbit coupling, r²SCAN+rVV10 overbound by a mean 7% (0.9 eV). Removal energies haven't been checked against measurements, and aren't etch rates. They can jump by several eV between coverages, with how well the hole heals. Of about 1,600 whose remaining atoms another calculation also reached, a fifth were over 10% lower with the rest in its lowest known form. RPBE's removal energies can be far below the others'. In one test each on Si, TiN and HfO₂, relaxing the slabs in RPBE at its own volume raised them by 1, 5 and 19% (up to 0.65 eV), which closed under a fifth of that difference. A second search, twice as hard and from another seed, ended over 0.05 eV a cell above or below the first in 3 of 78 plain overlayers, and in 33 of 76 rebuilt layers. Those 33 differed by a median 3% of the mean reaction energy (0.04 eV), and four by over 10%. On the same structures and one k-point, VASP differed from our DFT code by a mean 0.7% in both 173 reaction energies (0.01 eV) and 100 removal energies (0.03 eV).", "lowest_structure_in_r²SCAN+rVV10": "The added atoms lie on the surface, and break none of its back bonds.", "reaction_energies_eV (negative is downhill)": [{"reaction": "H(surface) + HF(g) → F(surface) + H₂(g)", "mean_from_the_starting_surface": {"r²SCAN+rVV10": -0.32, "RPBE": -0.23, "rev-vdW-DF2": -0.34, "HSE06": -0.11}, "methods_on_its_sign": "they agree", "mean_from_6_to_9_in_the_cell": {"r²SCAN+rVV10": -0.18, "RPBE": -0.1, "rev-vdW-DF2": -0.19, "HSE06": 0.04}}, {"reaction": "H(surface) + 1/2 F₂(g) → F(surface) + 1/2 H₂(g)", "mean_from_the_starting_surface": {"r²SCAN+rVV10": -3.14, "RPBE": -2.93, "rev-vdW-DF2": -3.05, "HSE06": -3.02}, "methods_on_its_sign": "they agree"}], "taking_off_an_atom": {"about": "The energy to take one atom of the surface into the gas, alone or with ligands from within 5 Å. PET-MAD-S ranked up to 12 unlike atoms that have enough within that reach, mostly with only their own and the nearest others, and DFT relaxed what the easiest of those left behind. That had no further search, so each value is an upper bound on its reaction's energy in this cell. A lone atom was taken from a modified site. Bonds and moves are net changes, since a like atom can drop into the hole. Only these products were tried.", "from_this_surface": [{"leaves_as": "GeF(g)", "its_unpaired_electrons_in_r²SCAN+rVV10": 1, "energy_eV": {"r²SCAN+rVV10": 4.13, "RPBE": 2.83, "rev-vdW-DF2": 3.41, "HSE06": 3.8}, "methods_on_the_sign": "they agree", "bonds_cut": {"Ge–Ge": 3}, "net_bonds_gained_by_the_rest": {"Ge–Ge": 1}, "its_ligands": "It had 1 of its 1 ligand already.", "atoms_tried": 12, "largest_move_of_the_rest_Å": 1.88}, {"leaves_as": "GeF₂(g)", "its_unpaired_electrons_in_r²SCAN+rVV10": 0, "energy_eV": {"r²SCAN+rVV10": 2.37, "RPBE": 0.7, "rev-vdW-DF2": 1.35, "HSE06": 1.97}, "methods_on_the_sign": "they agree", "bonds_cut": {"Ge–Ge": 3, "Ge–F": 1}, "net_bonds_gained_by_the_rest": {"Ge–Ge": 2}, "its_ligands": "It had 1 of its 2 ligands, and took 1 from other atoms.", "atoms_tried": 12, "largest_move_of_the_rest_Å": 1.26, "doubts": ["Some of these results are doubtful; see the notes after them."], "notes_on_the_results": {"doubts": ["It has little or no gap in r²SCAN+rVV10, and the mesh was chosen for a slab with one."]}}, {"leaves_as": "GeF₄(g)", "its_unpaired_electrons_in_r²SCAN+rVV10": 0, "energy_eV": {"r²SCAN+rVV10": 3.01, "RPBE": 1.44, "rev-vdW-DF2": 2.21, "HSE06": 2.63}, "methods_on_the_sign": "they agree", "bonds_cut": {"Ge–Ge": 3, "Ge–F": 3}, "net_bonds_gained_by_the_rest": {"Ge–Ge": 3}, "its_ligands": "It had 1 of its 4 ligands, and took 3 from other atoms.", "atoms_tried": 8, "largest_move_of_the_rest_Å": 0.92, "doubts": ["Some of these results are doubtful; see the notes after them."], "notes_on_the_results": {"doubts": ["It has little or no gap in r²SCAN+rVV10, and the mesh was chosen for a slab with one."]}}], "from_the_starting_surface": [{"leaves_as": "GeH(g)", "its_unpaired_electrons_in_r²SCAN+rVV10": 1, "energy_eV": {"r²SCAN+rVV10": 5.27, "RPBE": 4.0, "rev-vdW-DF2": 4.51, "HSE06": 5.09}, "methods_on_the_sign": "they agree", "bonds_cut": {"Ge–Ge": 3}, "net_bonds_gained_by_the_rest": {"Ge–Ge": 2}, "its_ligands": "It had 1 of its 1 ligand already.", "atoms_tried": 2, "largest_move_of_the_rest_Å": 1.29, "doubts": ["Some of these results are doubtful; see the notes after them."], "notes_on_the_results": {"doubts": ["It has little or no gap in r²SCAN+rVV10, and the mesh was chosen for a slab with one."]}}]}, "the_modified_layer": {"about": "All in r²SCAN+rVV10, as means over each group. For the surface's own atoms, two numbers are the values before and after the modification. Bonds are judged by distance. A back bond joins two of the starting surface's atoms, other than H and terminal groups, and counts as broken once it's 25% longer or another atom has gone into it. ICOHP (more negative for a stronger covalent bond, and not a bond energy) and the bond order ICOBI come from our DFT code's own, still provisional projection, and compare only between bonds of the same elements. Bader's charges are left out where their basins are in doubt. Löwdin's depend on the projection, and show only trends.", "added_atoms": [{"atoms": "9 F, bonded to 1 Ge", "height_over_those_Å": 1.36, "Bader_charge_e": -0.7, "Löwdin_charge_e": -0.46, "F–Ge": {"length_Å": 1.747, "ICOHP_eV": -6.88, "ICOBI": 0.68}}], "lowest_and_highest_added_atom_over_the_starting_top_Å": [0.06, 0.14], "mean_distance_to_the_nearest_like_added_atom_Å": {"F": 3.03}, "the_surface's_atoms": [{"atoms": "9 Ge, bonded to 1 F of the added atoms", "rise_Å": 0.0, "Bader_charge_e": [0.31, 0.68], "change_of_Löwdin_charge_e": 0.49, "back_bonds_an_atom": {"before": 3.0, "kept": 3.0}, "kept_back_bonds": {"to": "Ge", "length_Å": [2.433, 2.439], "ICOHP_eV": [-5.32, -5.41], "ICOBI": [0.921, 0.857]}}], "broken_back_bonds_in_the_cell": 0}, "levels_eV": {"about": "The edges are the highest filled and lowest empty levels on the mesh, from the vacuum over the top face. The whole slab's are often states of its untreated back, so the upper half's take only levels with a third or more of their weight above about the starting slab's middle, and can jump by 1 eV or more as a level crosses that share. They are a thin slab's, which may be surface states, and aren't the bulk's ionisation energy or electron affinity.", "edges": {"r²SCAN+rVV10": {"before": {"whole_slab": [-4.43, -3.41], "upper_half": [-4.43, -3.41]}, "after": {"whole_slab": [-6.28, -5.24], "upper_half": [-6.28, -5.24]}}, "HSE06": {"before": {"whole_slab": [-4.59, -3.19], "upper_half": [-4.59, -3.19]}, "after": {"whole_slab": [-6.53, -5.11], "upper_half": [-6.53, -5.11]}}}, "rise_of_the_vacuum_level_over_the_held_atoms'_potential": {"r²SCAN+rVV10": 1.9, "RPBE": 1.78, "rev-vdW-DF2": 1.84, "HSE06": 1.99}}, "other_structures": {"others_that_r²SCAN+rVV10_relaxed_to_within_0.01_to_0.2_eV_a_cell": 5, "some_with_other_sites_or_bonds (which needn't be the next lowest)": [{"r²SCAN+rVV10_energy_above_this_one_eV_a_cell": 0.61, "added_atoms": "9 F bonded to 1 Ge. Broken bonds of the surface's own: 1. New ones: 1."}]}, "structure": {"about": "Relaxed in r²SCAN+rVV10, in Cartesian Å, and without its 48 deepest atoms.", "cell": [[12.0, 0.0, 0.0], [0.0, 11.313, 0.0], [0.0, 0.0, 30.0]], "added": ["F 2.02 6.09 12.59", "F 9.98 6.09 12.59", "F 0.00 3.87 12.57", "F 4.14 3.87 12.54", "F 7.86 3.87 12.54", "F 1.92 0.33 12.54", "F 10.08 0.33 12.54", "F 4.13 9.56 12.50", "F 7.87 9.56 12.50"], "others": ["H 0.00 9.46 12.52", "H 6.00 6.13 12.51", "H 6.00 0.43 12.50", "Ge 0.00 8.55 11.30", "Ge 6.00 1.33 11.27", "Ge 6.00 7.01 11.26", "Ge 1.98 7.15 11.20", "Ge 10.02 7.15 11.20", "Ge 2.01 1.44 11.19", "Ge 10.00 1.44 11.19", "Ge 4.06 2.77 11.19", "Ge 7.94 2.77 11.19", "Ge 0.00 2.82 11.19", "Ge 4.05 8.45 11.16", "Ge 7.95 8.45 11.16", "Ge 0.00 9.90 9.25", "Ge 6.00 5.65 9.24", "Ge 2.01 5.67 9.24", "Ge 9.99 5.67 9.24", "Ge 4.00 4.23 9.22", "Ge 8.00 4.23 9.22", "Ge 6.00 0.00 9.22", "Ge 0.00 4.26 9.21", "Ge 2.00 11.31 9.21", "Ge 10.00 11.31 9.21", "Ge 4.01 9.90 9.19", "Ge 7.99 9.90 9.19"]}, "beyond_DFT": {"method": "The RPA is exact exchange and the random-phase approximation's correlation on PBEsol's orbitals, in our DFT code, as single points without spin on the r²SCAN+rVV10 structures, and rSE adds renormalised single excitations. The slabs have one shifted k-point, or 2×2 where that needed a large correction, and 10 Å or more of vacuum, and the response a cutoff of 200 eV, with our DFT code's own corrections for the mesh and that cutoff. A 2×2 mesh moved three such energies by at most 2%, and six with large corrections by 1 to 22% (about 0.02 eV at most). 400 eV moved three on Si(100) by about 1%. These values haven't been checked against measurements.", "k_mesh": "1×1", "reaction": "H(surface) + HF(g) → F(surface) + H₂(g)", "mean_from_the_starting_surface_eV": {"RPA": -0.25, "RPA+rSE": -0.52}}, "run_times": ["r²SCAN+rVV10 relaxation of the starting surface in our DFT code, with other functionals' single points (84 atoms): 1,181 s on 16 vCPUs (AMD EPYC).", "r²SCAN+rVV10 relaxations of a gas in our DFT code, with other functionals' single points, 7 runs (2 to 5 atoms): 29 to 1,851 s each on 8 vCPUs (AMD EPYC).", "relaxations with the treatment undone, on the learned potential PET-MAD-S (1.6): 44 s on 16 vCPUs (Intel Xeon 6975P-C).", "r²SCAN+rVV10 relaxations of the surfaces that products leave behind, in our DFT code, with other functionals' single points (82 atoms): 1,580 s on 16 vCPUs (AMD EPYC).", "HSE06 single points in our DFT code, from r²SCAN+rVV10's states, 2 runs (84 atoms): 108 to 196 s each on one H100.", "a look for atoms to remove, on the learned potential PET-MAD-S (1.6): 17 s on 16 vCPUs (Intel Xeon).", "basin hopping on the learned potentials PET-MAD-XS and PET-MAD-S (1.6), 2 runs (84 atoms): 1,191 to 1,322 s each on 16 vCPUs (AMD EPYC, Intel Xeon).", "r²SCAN+rVV10 relaxations of a coverage's candidates in our DFT code, with other functionals' single points (84 atoms): 6,848 s on 16 vCPUs (Intel Xeon 6975P-C).", "relaxations with a learned potential, and not DFT (84 atoms): 1 s on one shared H100.", "r²SCAN+rVV10 relaxations of the surfaces that products leave behind, in our DFT code, with other functionals' single points (82 atoms): 24,755 s on 32 vCPUs (Intel Xeon 6975P-C).", "a look for atoms to remove, on the learned potential PET-MAD-S (1.6): 59 s on 32 vCPUs (AMD EPYC 9755).", "the RPA on PBEsol's orbitals, in our DFT code, 3 runs (2 to 84 atoms): 11 to 63 s each on one H100.", "the RPA on PBEsol's orbitals, in our DFT code (2 atoms): 10 s on one H200."]}